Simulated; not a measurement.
{"material": "amorphous SiO₂/largely crystalline HfO₂ with an oxide layer of 75% Ge and 25% Sc", "family": "dipole layers between amorphous silica and largely crystalline hafnia", "design": {"dopant": "Ge", "codopant": "Sc", "share": 25}, "added_cations_1e14_per_cm2": {"Ge": 5.44, "Sc": 1.81}, "method": "Learned potentials made this structure. NEP89 quenched the two films, and PET-MAD relaxed them, and then, with every mass set to 25 u, melted the middle of the stack at 5000 K, held it at 3200 K for 4.5 ps, cooled it to 1400 K in 9 ps and then to 100 K, and relaxed it. r²SCAN at 500 eV (PAW, Γ point, dipole correction) then relaxed it for up to 12 steps, towards 0.12 eV/Å. Atoms tagged 0 stayed where the potentials put them, and those tagged 2 moved as one body. The undoped stacks' and crystalline oxides' values were calculated beforehand in the DFT code, with the same PAW files. A threshold shift is the vacuum step of a blank, which is the same stack with a layer of HfO₂, less this stack's.", "check_against_measurements": "This method missed its check: for six elements, differences between mean shifts were 0.32 V off, where 0.25 was allowed and predicting no change gives 0.44. That supports a large change's direction, and not its size. The other quantities are unchecked. No measured shift was compared for Ge. Measured with Sc alone, in other stacks: −0.05 V for a whole film of its oxide, with fixed charge taken out (Adachi et al., ECS Transactions 11(4), 157, 2007).", "limits": "There is no silicon channel, gate metal or fixed charge, and the layer was put at the interface by hand. The potentials have no explicit long-range electrostatics. PET-MAD's energies favour large dipoles more than r²SCAN's do, so it probably exaggerates differences between layers. The slab's free faces can set its gap. The melt's height is fixed by an assumed volume for each oxide, which the added thickness mostly repeats.", "note": "This is one small glass. Its step scatters from glass to glass by 0.6 to 1.2 V, depending on the layer, so only the mean of many is a prediction. A state's shares are as the DFT code divides it among the atoms, and another division would give other shares.", "zero_of_the_shifts": "The blank only adds HfO₂ to HfO₂, which should shift nothing, yet its vacuum step lies 0.26 ± 0.05 V from that of the stack with no layer, for an unknown cause. So the zero of these shifts is unsure by about that much, and those from the blank were mostly more negative than the measured ones. This layer's mean shift is negative from the blank and positive from the stack with no layer, so the calculation doesn't show which way it moves a threshold.", "threshold_shift_of_all_cells_V": {"mean": -0.176, "standard_error": 0.079, "cells": 125, "mean_from_the_stack_with_no_layer": 0.093}, "r2SCAN": {"vacuum_step_hafnia_less_silica_eV": -1.642, "slab_gap_eV": 4.181, "highest_filled_state_shares": {"Si": 0.0, "O": 0.95, "Hf": 0.04, "Ge": 0.01, "Sc": 0.0}, "lowest_empty_state_shares": {"Si": 0.0, "O": 0.43, "Hf": 0.52, "Ge": 0.04, "Sc": 0.01}, "threshold_shift_V": 1.021, "largest_force_left_eV_per_angstrom": 0.098, "dopants": {"Ge": {"effective_coordination_number": 3.9, "oxygen_bond_angstrom": 1.747, "share_of_its_oxygens_on_Si": 0.36, "share_of_its_oxygens_on_Hf": 0.45}, "Sc": {"effective_coordination_number": 4.92, "oxygen_bond_angstrom": 2.09, "share_of_its_oxygens_on_Si": 0.2, "share_of_its_oxygens_on_Hf": 0.5}}, "Si_O_Si_bridges": 42, "oxygens_on_one_Si": 12, "O_O_bonds": 0}, "structure_from_the_learned_potentials": {"cell_angstrom": [10.5, 10.5, 29.0], "elements": "Si O O Si Si O O O O Si O O O Si O Si O Si O O O O Si O Si Si Si Si O O Si O O O Si Si Si Si O O O O Si O O O Si O O O O O O O O Si O O O O O O O O O Si O Si O Si O Si O O O Hf O O Hf O Hf Hf Hf O O Hf Hf O Hf O O O Hf O Hf O O O O O Hf Hf O O Hf O Hf O O O O O O Hf Hf O O Hf O O O O O Hf O Hf O O O Hf O Hf O O O Hf Hf O O Hf O O O O O Ge Ge O Ge O Sc O Ge O O O Ge O O O O O O O Ge Sc O", "tags": "01111010111010101101110001110011001101001000010100111111110111100010000121221121212121122221121111212221221111211112212212112222221221121211212111111111111111111111111", "positions_angstrom": [[6.169, 8.598, 8.412], [2.896, 1.287, 11.754], [9.824, 3.122, 9.682], [9.78, 10.015, 10.79], [7.662, 5.869, 11.475], [3.147, 6.063, 6.653], [3.571, 5.498, 10.559], [7.966, 6.501, 5.909], [5.396, 8.144, 9.766], [7.272, 10.068, 12.732], [2.68, 1.51, 16.929], [3.481, 0.656, 8.072], [6.21, 5.314, 11.037], [1.668, 5.991, 7.343], [6.005, 9.713, 11.785], [1.436, 3.488, 6.044], [2.294, 9.277, 12.972], [2.305, 10.27, 11.678], [7.749, 8.847, 8.603], [0.194, 3.682, 14.929], [5.025, 1.214, 10.078], [1.856, 7.169, 11.519], [9.06, 3.06, 6.389], [9.16, 4.525, 7.034], [2.323, 1.757, 8.26], [10.166, 3.97, 11.009], [4.735, 4.904, 11.52], [2.048, 6.05, 10.364], [2.502, 4.258, 5.031], [5.231, 5.897, 5.253], [8.763, 7.823, 9.323], [8.817, 4.77, 11.351], [0.892, 1.212, 8.782], [1.892, 6.64, 8.823], [4.817, 8.819, 11.117], [8.157, 6.311, 16.934], [6.396, 6.218, 6.397], [2.766, 7.707, 12.772], [6.425, 4.864, 7.334], [9.197, 1.808, 7.423], [7.629, 6.382, 12.996], [5.918, 7.503, 7.252], [6.14, 3.351, 6.757], [2.119, 2.193, 6.708], [5.834, 2.175, 7.826], [2.917, 2.707, 9.462], [3.899, 4.96, 5.68], [3.418, 9.569, 10.692], [10.445, 3.09, 5.449], [4.702, 3.563, 6.008], [9.839, 7.683, 14.508], [1.273, 1.469, 14.104], [0.905, 4.933, 10.63], [10.467, 3.022, 12.311], [4.332, 7.741, 12.237], [3.823, 2.114, 10.707], [4.562, 3.294, 11.474], [9.113, 0.634, 9.825], [7.493, 2.953, 5.874], [4.622, 5.129, 13.136], [7.986, 7.112, 10.527], [9.993, 8.648, 9.941], [0.388, 3.572, 17.914], [9.209, 6.753, 8.241], [0.376, 6.528, 6.422], [5.028, 0.92, 8.491], [8.688, 9.795, 11.964], [9.854, 1.72, 8.905], [5.696, 10.062, 7.991], [9.309, 6.097, 6.792], [1.32, 4.409, 7.404], [0.905, 3.0, 13.634], [7.301, 10.256, 22.152], [0.97, 10.217, 16.358], [2.048, 2.521, 23.917], [5.552, 3.892, 22.442], [8.976, 6.292, 20.061], [0.368, 8.762, 18.389], [3.803, 6.476, 23.545], [2.237, 8.137, 16.573], [2.051, 3.891, 22.444], [5.802, 10.192, 18.647], [9.051, 9.143, 22.444], [3.415, 4.37, 15.633], [5.554, 5.331, 23.968], [7.214, 2.401, 19.924], [0.126, 7.326, 19.918], [7.3, 7.731, 21.96], [0.303, 6.478, 23.545], [0.298, 7.73, 21.96], [9.051, 7.772, 23.918], [7.224, 8.765, 18.376], [1.81, 10.272, 18.48], [5.553, 0.081, 23.967], [3.131, 6.306, 15.985], [4.182, 3.389, 18.155], [1.92, 6.486, 19.894], [9.08, 3.192, 20.298], [2.048, 7.771, 23.92], [7.668, 0.74, 18.954], [2.05, 9.142, 22.446], [7.303, 6.477, 23.544], [3.796, 7.73, 21.961], [8.968, 9.633, 16.445], [0.301, 1.228, 23.542], [0.301, 10.255, 22.154], [9.038, 9.867, 18.445], [3.888, 9.494, 18.002], [2.239, 1.272, 19.686], [9.042, 8.875, 20.292], [0.297, 2.479, 21.958], [5.468, 8.901, 20.266], [3.939, 6.257, 17.992], [0.433, 2.63, 19.677], [7.26, 7.375, 19.889], [9.051, 0.081, 23.968], [3.795, 2.479, 21.959], [5.434, 4.946, 18.509], [0.303, 5.007, 22.155], [2.052, 0.08, 23.968], [2.06, 3.696, 20.348], [5.549, 2.522, 23.913], [5.998, 3.976, 16.219], [3.635, 7.462, 19.784], [2.054, 5.329, 23.969], [3.802, 1.228, 23.543], [9.048, 2.522, 23.914], [3.802, 5.006, 22.154], [5.549, 7.772, 23.916], [9.052, 3.893, 22.442], [8.815, 4.795, 16.512], [7.302, 1.229, 23.541], [3.801, 10.255, 22.154], [7.404, 6.83, 15.64], [5.33, 1.236, 19.807], [5.551, 9.143, 22.444], [3.729, 2.552, 19.89], [7.297, 2.482, 21.957], [5.563, 3.745, 20.316], [0.17, 8.247, 16.23], [9.052, 5.331, 23.968], [7.307, 9.016, 14.037], [7.302, 5.008, 22.152], [2.257, 9.062, 20.15], [0.754, 10.427, 11.275], [3.768, 3.844, 13.966], [2.07, 0.748, 15.467], [5.832, 0.628, 16.752], [3.781, 9.024, 16.241], [4.703, 7.675, 15.783], [7.488, 0.326, 15.494], [5.455, 6.344, 20.038], [7.575, 3.4, 16.619], [2.589, 6.879, 14.117], [7.227, 0.901, 13.601], [3.525, 10.283, 15.084], [8.136, 7.485, 14.208], [4.358, 2.288, 14.394], [9.424, 7.121, 17.445], [2.21, 3.822, 13.169], [7.073, 6.132, 18.098], [1.041, 5.983, 16.386], [7.197, 3.549, 18.341], [10.468, 0.791, 18.873], [0.192, 4.472, 16.469], [4.541, 2.367, 16.351], [8.372, 2.018, 16.082]]}, "structure_after_r2SCAN": {"cell_angstrom": [10.5, 10.5, 29.0], "elements": "Si O O Si Si O O O O Si O O O Si O Si O Si O O O O Si O Si Si Si Si O O Si O O O Si Si Si Si O O O O Si O O O Si O O O O O O O O Si O O O O O O O O O Si O Si O Si O Si O O O Hf O O Hf O Hf Hf Hf O O Hf Hf O Hf O O O Hf O Hf O O O O O Hf Hf O O Hf O Hf O O O O O O Hf Hf O O Hf O O O O O Hf O Hf O O O Hf O Hf O O O Hf Hf O O Hf O O O O O Ge Ge O Ge O Sc O Ge O O O Ge O O O O O O O Ge Sc O", "tags": "01111010111010101101110001110011001101001000010100111111110111100010000121221121212121122221121111212221221111211112212212112222221221121211212111111111111111111111111", "positions_angstrom": [[6.169, 8.598, 8.412], [2.873, 1.324, 11.744], [9.806, 3.131, 9.668], [9.75, 10.03, 10.806], [7.632, 5.926, 11.512], [3.147, 6.063, 6.653], [3.528, 5.506, 10.589], [7.966, 6.501, 5.909], [5.374, 8.161, 9.757], [7.206, 10.173, 12.693], [2.64, 1.725, 17.048], [3.481, 0.656, 8.072], [6.167, 5.378, 11.126], [1.668, 5.991, 7.343], [5.961, 9.778, 11.739], [1.436, 3.488, 6.044], [2.295, 9.329, 12.967], [2.283, 10.308, 11.667], [7.749, 8.847, 8.603], [-0.023, 3.896, 14.889], [5.015, 1.238, 10.074], [1.826, 7.215, 11.501], [9.06, 3.06, 6.389], [9.16, 4.525, 7.034], [2.323, 1.757, 8.26], [10.105, 4.012, 10.981], [4.692, 4.925, 11.556], [2.014, 6.072, 10.369], [2.502, 4.258, 5.031], [5.231, 5.897, 5.253], [8.755, 7.823, 9.328], [8.753, 4.806, 11.315], [0.892, 1.212, 8.782], [1.892, 6.64, 8.823], [4.784, 8.858, 11.092], [8.063, 6.617, 16.992], [6.396, 6.218, 6.397], [2.742, 7.758, 12.748], [6.425, 4.864, 7.334], [9.197, 1.808, 7.423], [7.689, 6.46, 13.035], [5.918, 7.503, 7.252], [6.14, 3.351, 6.757], [2.119, 2.193, 6.708], [5.834, 2.175, 7.826], [2.915, 2.725, 9.447], [3.899, 4.96, 5.68], [3.381, 9.602, 10.665], [10.445, 3.09, 5.449], [4.702, 3.563, 6.008], [9.727, 7.984, 14.551], [1.187, 1.694, 14.174], [0.847, 4.978, 10.623], [10.373, 3.085, 12.301], [4.307, 7.782, 12.218], [3.815, 2.141, 10.7], [4.544, 3.318, 11.48], [9.104, 0.635, 9.816], [7.493, 2.953, 5.874], [4.552, 5.167, 13.164], [7.944, 7.141, 10.526], [9.969, 8.65, 9.977], [0.258, 3.822, 17.883], [9.209, 6.753, 8.241], [0.376, 6.528, 6.422], [5.028, 0.92, 8.491], [8.643, 9.853, 11.978], [9.854, 1.72, 8.905], [5.696, 10.062, 7.991], [9.309, 6.097, 6.792], [1.32, 4.409, 7.404], [0.758, 3.18, 13.645], [7.11, 10.756, 22.166], [0.88, 10.572, 16.405], [1.856, 3.02, 23.932], [5.361, 4.391, 22.457], [8.81, 6.759, 20.138], [0.188, 9.204, 18.394], [3.612, 6.975, 23.56], [2.03, 8.371, 16.485], [1.86, 4.39, 22.459], [5.625, 10.611, 18.663], [8.86, 9.642, 22.459], [3.23, 4.57, 15.685], [5.363, 5.83, 23.983], [7.013, 2.841, 19.933], [-0.044, 7.798, 19.938], [7.109, 8.23, 21.975], [0.112, 6.977, 23.56], [0.107, 8.229, 21.975], [8.86, 8.271, 23.932], [7.053, 9.179, 18.382], [1.624, 10.743, 18.511], [5.362, 0.58, 23.982], [2.922, 6.516, 16.006], [4.014, 3.846, 18.169], [1.752, 6.981, 19.924], [8.876, 3.645, 20.283], [1.857, 8.27, 23.934], [7.477, 1.144, 19.041], [1.859, 9.641, 22.461], [7.112, 6.976, 23.559], [3.605, 8.229, 21.976], [8.812, 10.01, 16.453], [0.11, 1.727, 23.557], [0.11, 10.754, 22.169], [8.862, 10.314, 18.457], [3.714, 9.682, 18.069], [2.042, 1.745, 19.724], [8.862, 9.339, 20.3], [0.106, 2.978, 21.973], [5.308, 9.38, 20.307], [3.728, 6.632, 18.035], [0.245, 3.06, 19.719], [7.1, 7.828, 19.916], [8.86, 0.58, 23.983], [3.604, 2.978, 21.973], [5.257, 5.41, 18.556], [0.112, 5.506, 22.17], [1.861, 0.579, 23.983], [1.855, 4.173, 20.358], [5.358, 3.021, 23.928], [5.847, 4.287, 16.078], [3.46, 7.95, 19.769], [1.863, 5.828, 23.984], [3.611, 1.727, 23.558], [8.857, 3.021, 23.928], [3.61, 5.505, 22.169], [5.358, 8.271, 23.931], [8.86, 4.392, 22.457], [8.68, 5.077, 16.579], [7.111, 1.728, 23.556], [3.61, 10.754, 22.169], [7.321, 7.085, 15.671], [5.109, 1.699, 19.757], [5.36, 9.642, 22.458], [3.528, 3.027, 19.902], [7.106, 2.981, 21.972], [5.379, 4.221, 20.334], [-0.006, 8.642, 16.259], [8.861, 5.83, 23.983], [7.181, 9.16, 14.015], [7.111, 5.507, 22.167], [2.054, 9.548, 20.19], [0.72, 10.455, 11.298], [3.575, 4.019, 14.028], [2.064, 1.034, 15.512], [5.683, 0.956, 16.768], [3.614, 9.208, 16.298], [4.532, 7.866, 15.817], [7.326, 0.61, 15.441], [5.278, 6.832, 20.045], [7.39, 3.724, 16.577], [2.542, 6.926, 14.086], [7.138, 1.043, 13.51], [3.418, 10.464, 15.129], [8.055, 7.662, 14.206], [4.055, 2.435, 14.523], [9.322, 7.452, 17.494], [2.047, 4.034, 13.191], [6.96, 6.495, 18.15], [0.875, 6.191, 16.37], [6.936, 3.886, 18.286], [10.287, 1.218, 18.901], [0.033, 4.694, 16.426], [4.423, 2.726, 16.455], [8.166, 2.319, 16.058]]}, "run_times": ["melt and quench of 2 cells with the learned potential PET-MAD, 64 runs (167 atoms): 2,068 to 11,118 s each on 4 vCPUs (AMD EPYC, Intel Xeon).", "r²SCAN relaxation, 128 runs (167 atoms): 99 to 1,210 s each on 16 vCPUs (AMD EPYC, Intel Xeon).", "HSE06 single point, 4 runs (167 atoms): 429 to 736 s each on 16 vCPUs (AMD EPYC)."]}